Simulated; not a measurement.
{"formula": "Mg2Co2In", "space_group": "Immm", "property": "magnetic ground state among collinear orders", "method": {"name": "r²SCAN", "program": "dft", "known_error": "On metals of V to Ni other than oxides and halides in our tests, it told rightly whether a magnet has a net moment or is an antiferromagnet in 82 of 96, made strong magnets' net moments 14% too large on average, and gave moments to 13 of 22 that have no magnetic order. Its competing phases and elements may have used any of our builds. Put on one zero, their energies agreed within 0.13 meV per atom in nine of ten, but about one magnetic run in fifty ended in another state."}, "notes": ["The moments are spins alone, and a site's is that within a sphere whose radius is about 0.4 of its atom's shortest bond.", "r²SCAN puts the magnetic metals Cr, Fe and Co too low in energy beside many of their compounds, so one that has been made can seem unstable, most of all where that element is among its competing phases.", "Plain r²SCAN's moments in the antiferromagnetic metals that we tested were about right where the measured ones are large, but 1 to 2 μB too high where those are about 2 μB or less. Plain r²SCAN also gives moments, small or large, to many metals that have no magnetic order."], "caution": "Some of these results are doubtful; see the notes after them.", "values": {"magnetic_order": "antiferromagnetic", "kind_of_order_is_decided_in_this_method": true, "net_moment_μB_per_formula_unit": 0.0, "site_moments_μB": {"Co": [1.49, -1.49], "In": [0.05, -0.05]}, "list_of_orders": [{"order": "the ground state's order (spins opposed in none of the Co–Co pairs at 2.26 Å, none at 2.89 Å, none at 4.25 Å and all at 4.40 Å)", "energy_meV_per_magnetic_atom": -76}, {"order": "spins opposed in none of the Co–Co pairs at 2.26 Å, none at 2.89 Å, half at 4.25 Å and 3/4 at 4.40 Å", "energy_meV_per_magnetic_atom": -52}, {"order": "spins opposed in none of the Co–Co pairs at 2.26 Å, all at 2.89 Å, all at 4.25 Å and half at 4.40 Å", "energy_meV_per_magnetic_atom": -16.7}, {"order": "spins opposed in none of the Co–Co pairs at 2.26 Å, none at 2.89 Å, all at 4.25 Å and half at 4.40 Å", "energy_meV_per_magnetic_atom": -16.6}, {"order": "parallel spins", "energy_meV_per_magnetic_atom": 0}, {"order": "spins opposed in all of the Co–Co pairs at 2.26 Å, none at 2.89 Å, none at 4.25 Å and half at 4.40 Å", "energy_meV_per_magnetic_atom": 98}]}, "structure": {"cell": {"a": 4.325, "b": 5.115, "c": 7.644}, "sites": [["Mg", "4i", 0, 0, 0.3068], ["Co", "4g", 0, 0.2722, 0], ["In", "2b", 0, 0.5, 0.5]], "relaxed_in": "r²SCAN", "starting_structure": "a guess, made by putting other elements into a known structure and scaling its cell"}, "ground_state": {"method": "r²SCAN", "program": "dft", "energy_above_hull_meV_per_atom": 208}, "notes_on_the_results": {"notes": ["By their coarse meshes of k-points, the list's energies can be several meV off.", "The crystal's relaxation moved far from the starting structure.", "Spins are parallel out to 4.33 Å, and opposed in all of the Co–Co pairs at 4.40 Å and in none at 4.91 Å. The spins form alternating (001) layers, 3.8 Å apart.", "This is the lowest state found from 17 collinear starts. The list's distances and energies, per Co, are from rougher runs with fewer k-points, on the structure relaxed from parallel spins. With the two compared states relaxed and with the full k-points, this state lies 84 meV per Co below parallel spins. The list leaves out further states, from +41 up."]}}